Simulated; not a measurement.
{"formula": "La8IrAl2", "space_group": "C2/m", "property": "electric field gradients and quadrupole couplings", "method": {"name": "r²SCAN", "program": "dft", "known_error": "These runs use's own PAW data, which differ from the ground state's."}, "notes": ["The gradients are for atoms at rest. Vzz is the tensor's principal value of largest size. A coupling is the size of eQVzz/h, for the isotope's tabulated quadrupole moment Q (Stone, IAEA, INDC(NDS)-0833, 2021). A site's number counts its element's sites in the structure's order.", "Spin–orbit coupling is left out, which can move the gradients at and beside Ir. In our tests it moved some heavy elements' by next to nothing, and Bi's in Bi₂Se₃ by over half."], "caution": "Some of these results are doubtful; see the notes after them.", "structure": {"cell": {"a": 18.805, "b": 5.439, "c": 6.985, "beta": 109.63}, "sites": [["La", "4i", 0.0945, 0, 0.4116], ["La", "4i", 0.1516, 0, 0.9296], ["La", "4i", 0.2874, 0, 0.7446], ["La", "4i", 0.4923, 0, 0.2171], ["Ir", "2a", 0, 0, 0], ["Al", "4i", 0.3229, 0, 0.3074]], "relaxed_in": "r²SCAN", "starting_structure": "a calculated one from the Alexandria database"}, "values": {"sites": {"La1": {"Vzz_1e21_V_per_m2": -1.39, "asymmetry": 0.37, "isotope": "139La", "quadrupole_coupling_size_MHz": 6.94, "highest_NQR_line_MHz": 1.47}, "La2": {"Vzz_1e21_V_per_m2": 9.85, "asymmetry": 0.59, "isotope": "139La", "quadrupole_coupling_size_MHz": 49.1, "highest_NQR_line_MHz": 10.1}, "La3": {"Vzz_1e21_V_per_m2": 6.05, "asymmetry": 0.53, "isotope": "139La", "quadrupole_coupling_size_MHz": 30.1, "highest_NQR_line_MHz": 6.27}, "La4": {"Vzz_1e21_V_per_m2": -6.74, "asymmetry": 0.94, "isotope": "139La", "quadrupole_coupling_size_MHz": 33.6, "highest_NQR_line_MHz": 6.5}, "Ir": {"Vzz_1e21_V_per_m2": 22.4, "asymmetry": 0.12, "Vzz_axis": "towards a neighbouring La", "isotope": "191Ir", "quadrupole_coupling_size_MHz": 442, "highest_NQR_line_MHz": 222}, "Al": {"Vzz_1e21_V_per_m2": -1.4, "asymmetry": 0.51, "isotope": "27Al", "quadrupole_coupling_size_MHz": 4.97, "highest_NQR_line_MHz": 1.43}}}, "ground_state": {"method": "r²SCAN", "program": "dft", "energy_above_hull_meV_per_atom": 31, "magnetic_order": "none"}, "notes_on_the_results": {"notes": ["By Löwdin's projections in the DFT code, Ir's d orbitals hold 8.00 electrons, and dxy + dx²−y² − (dxz + dyz)/2 − dz² is +0.05, with z along the axis of Vzz. These counts move charge from anions to cations, so they compare only between sites with like neighbours, and to about 0.03 electron. A positive imbalance makes Vzz more positive, but uneven p orbitals, which aren't counted, often outweigh it.", "The gradient at Ir is less sure than the known error says.", "At La1, La2, La3, La4 and Al, a coarser mesh of k-points may change the gradient by up to a quarter, or by 0.04 × 10²¹ V/m² where it is small.", "Where the asymmetry is near 1, Vzz's sign and axis say little."]}, "run_times": {"this_property": ["r²SCAN single point with electric field gradients (11 atoms, 576 k-points): 2.6 min on 4 vCPUs (Intel Xeon).", "r²SCAN single point with electric field gradients on a coarser k-mesh as a check (11 atoms, 288 k-points): 73 s on 4 vCPUs (Intel Xeon).", "r²SCAN single point (11 atoms, 288 k-points): 23 s on 16 vCPUs (AMD EPYC).", "Together these used 21 vCPU-minutes."]}}